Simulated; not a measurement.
{"material": "amorphous Al₅₆Hf₄₄ oxynitride with 5% N", "nominal_atomic_percent": {"Al": 20.91, "Hf": 16.43, "N": 3.13, "O": 59.53}, "how_its_cells_were_made": "The learned potential PET-MAD-S 1.6 cooled 6 melts of about 100 atoms (starting temperature 4100 to 4500 K) at 91 to 98 K/ps, with its pressure corrected to DFT's, to 45% of their starting temperature, and then to 300 K in a few ps. VASP, in r²SCAN+rVV10 without spin, then relaxed each glass's atoms and volume at 0 K. Springs kept the hot anions from pairing. So fast a quench leaves more disorder than a real glass has, and the composition may really crystallise or unmix.", "cell": "Number 5 of 6. One cell's values scatter about the glass's.", "atoms_in_the_cell": {"Al": 21, "Hf": 16, "N": 3, "O": 59}, "structure": {"method": "A learned potential's quench, last relaxed in r²SCAN+rVV10 by our DFT code.", "cubic_cell_side_angstrom": 10.325, "positions_angstrom": {"Al": [[5.88, 5.47, 0.47], [9.13, 8.61, 9.14], [9.99, 0.15, 6.67], [4.79, 6.1, 7.94], [1.19, 7.84, 10.0], [2.74, 4.88, 9.54], [3.98, 1.09, 8.63], [3.06, 5.67, 5.89], [8.84, 6.17, 0.96], [1.45, 8.92, 2.46], [6.28, 0.71, 2.74], [6.26, 5.32, 5.54], [10.13, 6.62, 6.01], [1.52, 3.18, 1.73], [1.43, 6.0, 3.49], [4.26, 2.99, 1.75], [5.92, 3.15, 7.42], [9.41, 8.33, 3.37], [3.79, 7.1, 0.72], [4.42, 2.77, 4.79], [9.8, 4.21, 3.42]], "Hf": [[5.12, 9.96, 5.52], [1.17, 0.5, 9.57], [3.76, 10.02, 1.49], [2.32, 3.04, 7.09], [9.07, 1.19, 1.62], [2.45, 8.7, 6.79], [5.41, 8.93, 8.55], [6.78, 8.3, 1.19], [4.76, 7.33, 3.75], [1.55, 1.33, 4.26], [7.99, 5.71, 8.4], [9.79, 3.25, 9.33], [7.75, 0.79, 8.94], [8.92, 2.68, 6.08], [6.89, 3.95, 2.96], [7.58, 8.14, 6.29]], "N": [[7.28, 6.47, 0.0], [8.3, 2.17, 10.27], [6.24, 8.38, 4.83]], "O": [[3.84, 7.67, 8.01], [4.01, 10.04, 7.4], [4.93, 1.32, 1.7], [2.65, 2.41, 2.82], [3.6, 8.64, 5.12], [0.65, 2.09, 0.51], [3.2, 5.08, 7.74], [9.04, 4.08, 7.62], [0.16, 5.43, 4.68], [5.66, 0.63, 9.19], [2.22, 6.49, 10.3], [9.32, 7.99, 5.12], [10.17, 9.87, 2.8], [8.4, 3.75, 4.51], [3.14, 7.95, 2.19], [9.92, 1.44, 8.03], [7.56, 10.11, 1.8], [8.33, 7.54, 2.24], [6.49, 9.77, 7.0], [3.13, 3.95, 5.47], [5.61, 1.15, 4.37], [6.14, 4.74, 8.12], [4.46, 5.8, 9.81], [2.99, 3.78, 0.69], [0.04, 2.47, 2.98], [8.61, 4.87, 2.22], [7.36, 9.03, 9.63], [0.7, 2.65, 5.81], [4.32, 2.6, 7.83], [8.87, 9.49, 7.6], [3.23, 1.51, 5.37], [3.15, 0.74, 10.18], [5.38, 9.26, 2.57], [2.18, 1.26, 8.03], [9.37, 7.06, 7.69], [9.85, 7.51, 0.04], [7.53, 2.04, 2.7], [1.66, 9.24, 0.7], [7.73, 6.0, 6.19], [6.19, 5.71, 3.85], [1.61, 6.86, 6.32], [5.26, 6.68, 1.73], [4.9, 3.5, 3.3], [1.43, 3.81, 8.81], [5.84, 3.58, 5.7], [9.36, 5.04, 9.96], [7.32, 2.1, 7.4], [0.64, 7.48, 3.01], [9.03, 0.85, 5.41], [5.86, 3.89, 1.13], [6.4, 7.26, 7.9], [3.03, 6.15, 4.12], [4.66, 8.6, 0.14], [1.16, 10.03, 5.86], [9.56, 10.16, 10.09], [1.17, 8.89, 8.55], [2.45, 10.22, 3.07], [4.78, 6.15, 6.07], [0.95, 4.75, 2.36]]}}, "density": {"method": "The volume that VASP's r²SCAN+rVV10 gave after the learned potential's quench.", "known_error": "It was 4% from the measured density (root mean square) in 45 oxide glasses and dense films.", "g_per_cm3": 6.65}, "thermal_conductivity": {"method": "Calculated by the harmonic theory of Allen and Feldman, in r²SCAN+rVV10 without spin, by our plane-wave PAW DFT code. That relaxed the cell's atoms again at its volume, to 0.003 eV/Å, and found its force constants by perturbation theory, at 500 eV and Γ. They were interpolated to 4×4×4 wavevectors, with the long-ranged forces of the Born charges. A mode's diffusivity sums its couplings to the others by the heat flux, and we gave that sum's delta function a Gaussian's standard deviation of 1.4 meV, which is four spacings of the lower half of the modes. The modes have Bose–Einstein statistics, and the structure is frozen at every temperature. Anharmonicity, the long free paths of sound waves, any electrons' heat and a film's interfaces are left out.", "known_error": "It usually reads low, and it failed its check on films. For about 55 bulk oxide glasses at room temperature, it gave a median 0.8 of the measured value, and 0.65 to 1.1 for eight in ten. About a quarter of those were measured as diffusivities, which we multiplied by our own heat capacities. For 19 oxide and nitride films the median was 0.8 too, but that range was 0.5 to 1.6, and it predicted the changes between one laboratory's films no better than assuming none. In–Zn and In–Ga–Zn oxides read 0.45 to 0.75, and no oxide of Hf or Zr could be checked. Other temperatures are nearly unchecked, and the cold values can be much lower still, as Si₃N₄'s was at 100 K.", "at_300_k_w_per_m_k": 0.889, "along_x_y_and_z_at_300_k_w_per_m_k": [0.946, 0.866, 0.856], "by_temperature_w_per_m_k": {"100 K": 0.341, "150 K": 0.526, "200 K": 0.68, "250 K": 0.8, "300 K": 0.889, "400 K": 1.01, "500 K": 1.07, "600 K": 1.11}}, "dielectric_response": {"method": "Perturbation theory in r²SCAN+rVV10 by our DFT code, on a shifted 2×2×2 mesh, with the ions' part from the harmonic modes at Γ. One soft mode can dominate that part in a cell.", "known_error": "These weren't themselves checked against measurements. In 356 oxide cells both constants were a median 2% above those of a method in VASP, whose static constant erred by about 25% against measured oxides. That one was 1.6 to 1.8 times too high for five of nine films with much La or Zr, and only 0.4 to 0.6 of the four highest measured constants, those of Nb₂O₅, SrTa₂O₆, LaLuO₃ and a bismuth borate.", "electronic_dielectric_constant": 3.77, "static_dielectric_constant": 13.8, "mean_born_charges_e": {"Al": 2.93, "Hf": 4.68, "N": -2.72, "O": -2.17}}, "run_times": ["r²SCAN+rVV10 relaxation, perturbation theory with a field and Allen–Feldman sums in our DFT code (99 atoms): 479 s on 16 vCPUs (AMD EPYC)."]}